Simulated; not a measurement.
{"formula": "CoPt3", "space_group": "Pm-3m", "property": "relaxed structure and ground state", "method": {"name": "AM05", "program": "VASP 6.6.1", "in_general": "The crystal is relaxed with density functional theory in VASP, a plane-wave PAW code, using AM05, a GGA functional, with spin. DFT starts from a learned potential's guess (PET-MAD or PET-OMat) where that lies near the starting structure, and from the starting structure too where the guess goes far. A few collinear magnetic orders are tried wherever a moment survives, and the relaxation keeps the starting symmetry unless such an order lowers it. All this is at 0 K, for perfectly ordered crystals, without zero-point energy, spin–orbit coupling, a Hubbard U or long-range dispersion forces. VASP gives the energies, forces and stresses, and our own optimiser moves the atoms and the cell, with the stress corrected for the finite cutoff."}, "structure": {"cell": {"a": 3.823}, "sites": [["Co", "1a", 0, 0, 0], ["Pt", "3c", 0, 0.5, 0.5]], "relaxed_in": "AM05", "starting_structure": "a measured one from the Crystallography Open Database", "before_relaxation": {"space_group": "Pm-3m", "cell": {"a": 3.831}, "sites": [["Co", "1a", 0, 0, 0], ["Pt", "3c", 0, 0.5, 0.5]]}}, "values": {"volume_Å3_per_atom": 13.97, "density_g_per_cm3": 19.15, "formation_energy_eV_per_atom": -0.049, "band_gap_eV": 0.0, "magnetic_order": "ferromagnetic", "net_spin_moment_μB_per_formula_unit": 2.79, "largest_atomic_spin_moment_μB": 1.92}, "measured": ["Measured at an unlisted temperature: a = 3.831 Å (Geisler and Martin, Journal of Applied Physics 23, 375, 1952; COD 1524398). The relaxed volume is 0.6% smaller."], "notes_on_the_results": {"notes": ["Relaxed CoPt₃: space group Pm-3m, 4 atoms in the primitive cell, 13.97 Å³ per atom, 19.15 g/cm³", "Neighbours: Co has 12 Pt at 2.70 Å [cuboctahedron]. Pt has 4 Co at 2.70 Å and 8 Pt at 2.70 Å [cuboctahedron]. The shortest Co–Co distance is 3.82 Å.", "Formation energy: −0.049 eV per atom, from ferromagnetic hcp Co (space group P6_3/mmc) and fcc Pt (space group Fm-3m).", "Magnetism: ferromagnetic, with a net moment of 2.79 μB per formula unit (μ₀M = 0.582 T). The moments within atomic spheres, whose radii are about 0.4 of each atom's shortest bond and so grow with it, are Co 1.92, Pt 0.31 μB.", "This is the lowest state found from seven collinear starts. On the structure relaxed from parallel spins, rougher runs with fewer k-points give the states these energies in meV per Co, by the share of Co–Co pairs that are opposed: 1/3 at 3.82 Å and 2/3 at 5.41 Å, −5.6; parallel, 0; all at 3.82 Å and none at 5.41 Å, +17.9; 1/3 at 3.82 Å and half at 5.41 Å, +50. With each relaxed and with the full k-points, the best other state lies 27 meV per Co higher. The list leaves out further states, from +60 up.", "Band gap (AM05): none, so it is a metal. The density of states at the Fermi level, averaged over about 0.1 eV, is 1.34 per eV per atom. Its spin polarisation is 38%, in favour of the minority spin."]}, "run_times": {"this_calculation": ["VASP, AM05 single point, 12 runs: from 18 s (4 atoms, 5×5×5 k-mesh, spin-polarised, light settings) to 17 min (8 atoms, 1,024 k-points, spin-polarised) on 16 vCPUs, summing to 39 min.", "VASP, AM05 single point (16 atoms, 216 k-points, spin-polarised, light settings): 6.1 min on 32 vCPUs (AMD EPYC).", "The learned potential PET-OMat, finite-difference Hessian to precondition DFT's relaxation, 5 runs: from 8 s (4 atoms) to 17 s (8 atoms) on 4 vCPUs (AMD EPYC), summing to 56 s.", "VASP, AM05 relaxation, 6 runs (spin-polarised): from 2.0 min (4 atoms, 500 k-points, 4 steps) to 45 min (8 atoms, 1,024 k-points, 6 steps) on 16 vCPUs, summing to 82 min.", "VASP, AM05 single point with band energies (4 atoms, 2,048 k-points, bands at 85 k-points, spin-polarised): 84 s on 16 vCPUs (AMD EPYC).", "Together these used 36 vCPU-hours."]}}